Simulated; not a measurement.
{"formula": "TlCu2O2(SeO4)2", "space_group": "C2/m", "property": "lattice thermal conductivity", "of": {"temperature_K": 300}, "method": {"name": "harmonic phonons by finite displacements in r²SCAN", "program": "Our DFT code for the forces and phonopy 4.13 for the interpolation, with our own scripts for the force constants and sums", "known_error": "In our tests of r²SCAN, 11 of 136 crystals with a measured structure had an imaginary mode, and in 7 crystals whose lowest mode was at 20i to 73i cm⁻¹, VASP's lay within 9 cm⁻¹ of it."}, "notes": ["The electrons are smeared by 0.15 eV, which weakens any anomaly that comes from the Fermi surface.", "The k-points can move a metal's low modes far: in our tests a denser mesh raised one by half in one metal, and made a large imaginary one real in another.", "The spectrum is that of this magnetic state, and weak moments that the real metal lacks could hide an instability.", "Wavevectors q are in the reciprocal axes of the conventional cell.", "The vibrations are calculated without spin–orbit coupling, which can shift them with such heavy atoms.", "The remaining notes are on the crystal's structure and ground state.", "r²SCAN binds monovalent Cu in oxides too weakly against divalent Cu and the metal, by about 0.1 eV for each Cu atom in our test against measurement. So it makes Cu₂O unstable against CuO and Cu, though the real one is stable.", "Without a U, r²SCAN can turn an insulating oxide or halide with moments into a metal.", "r²SCAN can give a metal moments that are too large, or that the real one lacks, and can choose the wrong order."], "caution": "Some of these results are doubtful; see the notes after them.", "values": {"conductivity_W_per_m_K": null}, "structure": {"cell": {"a": 9.492, "b": 6.047, "c": 8.81, "beta": 117.59}, "sites": [["Tl", "2a", 0, 0, 0], ["Cu", "4f", 0.25, 0.25, 0.5], ["Se", "4i", 0.4427, 0, 0.2431], ["O", "4i", 0.1808, 0, 0.5487], ["O", "4i", 0.3353, 0, 0.3437], ["O", "4i", 0.3386, 0, 0.0376], ["O", "8j", 0.0592, 0.2717, 0.2964]], "relaxed_in": "r²SCAN", "starting_structure": "a calculated one from the Materials Project"}, "ground_state": {"method": "r²SCAN", "program": "our DFT code", "energy_above_hull_meV_per_atom": 143, "magnetic_order": "ferromagnetic", "kind_of_order_is_decided_in_this_method": false}, "notes_on_the_results": {"notes": ["No conductivity was calculated, since the Boltzmann equation needs every phonon to be real.", "The imaginary modes weren't calculated again with more k-points, although too few can make one where the bands are steep.", "There are imaginary modes at 3 of the 6 wavevectors that were calculated. The lowest calculated mode is 239i cm⁻¹ at q = (0, 0, 1/2). It has 84% of its kinetic energy on Cu and 15% on O. Cu moves furthest. So in r²SCAN the crystal would distort at 0 K, but that functional can invent such a mode in a magnetic metal. In our test it gave a stable ferromagnet (hcp Co) a mode of about 250i cm⁻¹ in two codes, where PBEsol has a real one at 266 cm⁻¹.", "The remaining notes are on the crystal's structure and ground state.", "The magnetic order is undecided, since the lowest states are too close to rank with confidence."]}, "run_times": {"this_property": ["Our DFT code, r²SCAN single point, 125 runs (spin-polarised): from 19 s (15 atoms, 240 k-points) to 3.2 min (30 atoms, 120 k-points) on 16 vCPUs, summing to 3.6 h.", "phonopy, phonon spectrum and thermal properties from given force constants (15 atoms): 2 s on 4 vCPUs (AMD EPYC).", "phonopy, phonon density of states from given force constants (15 atoms): 2 s on 4 vCPUs (AMD EPYC).", "Together these used 58 vCPU-hours."]}}